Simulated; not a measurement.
{"property": "formation energy and charge levels of a defect in a 2D semiconductor or insulator", "host": "monolayer WS₂ (2H) under 2% biaxial compression", "formula": "WS2", "defect": "an adatom of Cl", "symbol": "Cl_ad", "series": ["Adatoms on monolayer WS₂ under 2% biaxial compression, with what is put in changing", "Cl_ad in monolayer WS₂, with the biaxial strain changing"], "method": "Plane-wave PAW DFT in our DFT code, on a free-standing monolayer that repeats only in its plane, with no symmetry and no vibrations. r²SCAN+rVV10 made 74 rough relaxations in a cell of 48 sites at one k-point, from different sites, remade bonds, random moves and net spins, and from the lowest neutral shapes among 120 relaxations in the learned potential PET-MAD and in another. r²SCAN+rVV10 relaxed the lowest few at each charge in the main cell of 108 sites at Γ, and HSE06, which has no dispersion here, relaxed the lowest few of those, and each charge's shape at the next. r²SCAN+rVV10 also tried HSE06's lowest. rev-vdW-DF2 relaxed only r²SCAN+rVV10's lowest, or failing that HSE06's. Each of these three functionals has its own lattice, which is strained and held. Forces were brought under 0.025 eV/Å. The charges from −2 to +2 were tried. The screened hybrid is a single point on HSE06's structure. It is r²SCAN with a share of exact exchange that follows the sheet's calculated screening, from 7% at short range to 100% at long range. Spin–orbit coupling is only in the values that name it, which are single points with any moment along the normal. Each listed charge's lowest state in the main cell was tested by our DFT code's search for lower electronic states. A charged cell is corrected to a lone defect by our own form of the dielectric-slab correction (after Komsa and others, Phys. Rev. X 4, 031044), with r²SCAN+rVV10's static polarisabilities and the far atoms' potentials.", "lab_check_and_known_error": "This kind missed its lab check for levels, sites and ionisation energies, and passed it for the type of doping. The levels were measured by tunnelling in Mo and W dichalcogenides on substrates, while these sheets are free, and are themselves uncertain by 0.1 to 0.35 eV. With spin–orbit shifts added, HSE06's one-electron levels missed 21 measured depths by 0.30 eV on average (14% of the gap, against a mark of 10%), mostly by being shallower, and ordered 87% of clearly different pairs rightly. Its charge transition levels missed 12 by 0.29 eV (15%), the screened hybrid's by 0.27 (14%), and both ordered only 55% rightly. HSE06 had the measured type of doping in 24 of 26 cases, and the site, shape or spin in 10 of 14, some of them measured on thicker crystals, and two hosts' ionisation energies missed by 3% on average. Before doubtful measurements were set aside those were 25 of 29, 10 of 15 and, for three hosts, 6%. No formation energy was checked against a measurement. In r²SCAN+rVV10, and mostly in Mo and W dichalcogenides, a cell about twice as large moved formation energies and levels by 0.02 eV on average (under 1% of the mean energy or gap), though a shallow carrier's can move by 0.2. In that functional VASP repeated 49 formation energies to 0.02 eV on average (0.7% of their mean size), and 99 levels to under 0.01 eV (0.3% of the gap). In 59 cases from across this kind, a search with three times the starts found an HSE06 state that was over 0.1 eV lower (4% of a typical gap) at 10 of 195 charges, by up to 0.85 eV, though at none in a Mo or W dichalcogenide.", "definitions": "A defect counts as named while its guests stay near their sites and no other atom leaves its own by most of a bond. Other defects of the same atoms, such as swaps, weren't searched in full. Charge transition levels are thermodynamic, between the lowest shapes and spins found at each charge, and include the weakly screened energy of charging a sheet in vacuum. Of the band gaps, only the screened hybrid's and G₀W₀'s have that energy too, so a level just beyond another method's edge (a negative depth) can be inside a free sheet's gap. The screened hybrid's depths can be a few tenths of an eV too large, as its gap is mostly wider than G₀W₀'s and lacks spin–orbit coupling. A substrate or a dielectric would narrow the gap, and make donors and acceptors shallower. A carrier spreads over the cell if its mean weight on the outer half of the atoms is over 60% of that on all. A charge that is only such a carrier isn't counted, and a method that doesn't hold a charge has no value for its levels. A defect that is positive at mid-gap acts as a donor, and one that is negative as an acceptor, while a neutral one may still be a deep trap. There two charges are given where a level lies within 0.1 eV, and a neutral defect's spread carrier counts as given up. The screening length is 2π times the in-plane polarisability. One-electron levels are Kohn–Sham eigenvalues above that method's valence band, aligned by the far atoms with no charge correction. They're among the ten bands on either side of the last filled one, less those that spread over the cell. Without spin or spin–orbit coupling each holds two electrons. HSE06's solid reservoirs have r²SCAN+rVV10's cells, which are scaled to its own minimum unless they hold layers, chains or molecules. In a limit that is rich in one of the host's elements, the monolayer sets the other's, and no further compound is considered. A method in which the monolayer is unstable against its elements has no such limits. Heights count from the bent sheet, and nearest atoms are in Å from the defect's middle, with z along the normal. Moments are Hirshfeld's. A small v is a vacancy.", "notes": ["At the charge +2, r²SCAN+rVV10 didn't hold a further hole at the defect.", "At the charge -2, r²SCAN+rVV10 didn't hold a further electron at the defect.", "In HSE06 the charge +1 is stable over less than 0.15 eV, which is within the method's error."], "host_values": {"lattice_constants_Å": {"HSE06": [3.096], "r²SCAN+rVV10": [3.107], "rev-vdW-DF2": [3.11]}, "bonds_in_HSE06_Å": {"W–S": [2.39]}, "band_gap_eV": {"HSE06": 2.55, "screened hybrid": 3.12, "r²SCAN+rVV10": 2.11, "rev-vdW-DF2": 1.87, "r²SCAN+rVV10 with spin–orbit coupling": 1.76}, "valence_band_from_the_vacuum_eV": {"HSE06": -6.03, "screened hybrid": -6.36, "r²SCAN+rVV10": -5.87, "rev-vdW-DF2": -5.84, "r²SCAN+rVV10 with spin–orbit coupling": -5.65}, "static_screening_length_in_r²SCAN+rVV10_Å": 36.9, "formation_energy_eV_per_formula_unit": {"HSE06": -2.7, "r²SCAN+rVV10": -2.5, "rev-vdW-DF2": -2.45}}, "formation_energy_when_neutral_eV": {"from Cl₂ gas": {"HSE06": 0.81, "r²SCAN+rVV10": 0.5, "rev-vdW-DF2": 0.48}}, "energy_released_as_the_free_neutral_atom_joins_the_sheet_eV": {"HSE06": 0.49, "r²SCAN+rVV10": 0.81, "rev-vdW-DF2": 0.94}, "charge_with_the_Fermi_level_at_mid_gap": {"HSE06": "0 or -1", "screened hybrid": "0 or -1", "r²SCAN+rVV10": "0 or -1", "rev-vdW-DF2": "0 or -1"}, "charges_stable_within_the_gap": {"HSE06": [1, 0, -1], "screened hybrid": [1, 0, -1]}, "charge_transition_levels": [{"transition": "(+1/0)", "from_the_vacuum_eV": {"HSE06": -5.93, "screened hybrid": -5.99, "r²SCAN+rVV10": -5.95, "rev-vdW-DF2": -6.02, "r²SCAN+rVV10 with spin–orbit coupling": -5.95}, "above_the_valence_band_eV": {"HSE06": 0.1, "screened hybrid": 0.37, "r²SCAN+rVV10": -0.09, "rev-vdW-DF2": -0.18, "r²SCAN+rVV10 with spin–orbit coupling": -0.3}, "below_the_conduction_band_eV": {"HSE06": 2.45, "screened hybrid": 2.75, "r²SCAN+rVV10": 2.19, "rev-vdW-DF2": 2.05, "r²SCAN+rVV10 with spin–orbit coupling": 2.06}}, {"transition": "(0/-1)", "from_the_vacuum_eV": {"HSE06": -4.76, "screened hybrid": -4.81, "r²SCAN+rVV10": -4.84, "rev-vdW-DF2": -4.98, "r²SCAN+rVV10 with spin–orbit coupling": -4.84}, "above_the_valence_band_eV": {"HSE06": 1.27, "screened hybrid": 1.55, "r²SCAN+rVV10": 1.03, "rev-vdW-DF2": 0.87, "r²SCAN+rVV10 with spin–orbit coupling": 0.82}, "below_the_conduction_band_eV": {"HSE06": 1.28, "screened hybrid": 1.57, "r²SCAN+rVV10": 1.08, "rev-vdW-DF2": 1.01, "r²SCAN+rVV10 with spin–orbit coupling": 0.95}}], "agreement_of_the_methods": "HSE06, r²SCAN+rVV10 and rev-vdW-DF2 agree on the sign of the formation energy from the elements, and span 0.33 eV, or 41% of the largest. HSE06, screened hybrid, r²SCAN+rVV10 and rev-vdW-DF2 agree on its charge at mid-gap, though a level lies close to there. From the vacuum, the 4 functionals' (+1/0) levels span 0.09 eV, or 4% of HSE06's gap. From the vacuum, the 4 functionals' (0/-1) levels span 0.22 eV, or 9% of HSE06's gap.", "states": [{"charge": 1, "method": "HSE06", "net_spin_μB": 0, "structure": "One Cl lies 1.90 Å beyond the sheet's outer plane of atoms, in line with a site of S along the normal, with 1 S at 2.00 Å.", "Bader_charges_e": ["Cl -0.13"], "one_electron_levels_in_the_gap_eV": {"HSE06": ["1.34: empty, 45% on S, 28% on W, 27% on Cl"], "r²SCAN+rVV10 with spin–orbit coupling": ["0.60 (×2): empty"]}, "charge_correction_eV": 0.86, "nearest_atoms": ["Cl 0.00 0.00 3.49", "S 0.00 0.00 1.48", "S 3.12 -0.01 1.60", "S 1.55 2.71 1.60", "S 1.56 -2.70 1.60", "S -1.57 -2.70 1.60", "S -1.56 2.71 1.60", "S -3.13 -0.01 1.60"]}, {"charge": 0, "method": "HSE06", "net_spin_μB": 1, "structure": "One Cl lies 2.46 Å beyond the sheet's outer plane of atoms, in line with a site of S along the normal, with 1 S at 2.49 Å.", "largest_moments_μB": ["Cl 0.57", "S 0.20"], "Bader_charges_e": ["Cl -0.30"], "one_electron_levels_in_the_gap_eV": {"HSE06": ["1.20: down, empty, 49% on Cl, 31% on S, 20% on W"], "r²SCAN+rVV10 with spin–orbit coupling": ["0.59: empty"]}, "nearest_atoms": ["Cl 0.00 0.00 4.04", "S 0.00 0.00 1.55", "S -1.55 -2.68 1.59", "S -3.10 0.00 1.59", "S 1.55 -2.68 1.59", "S 1.55 2.69 1.59", "S 3.10 0.00 1.59", "S -1.55 2.69 1.59"]}, {"charge": -1, "method": "HSE06", "net_spin_μB": 0, "structure": "One Cl lies 2.52 Å beyond the sheet's outer plane of atoms, in a hollow, with 3 S at 3.08 Å. No covalent bond's length joins the Cl to the sheet.", "Bader_charges_e": ["Cl -0.74"], "one_electron_levels_in_the_gap_eV": {"HSE06": ["0.55 (×2): filled, 90% on Cl, 7% on S", "0.69: filled, 71% on Cl, 17% on S, 13% on W"], "r²SCAN+rVV10 with spin–orbit coupling": ["0.38 (×2): filled", "0.48 (×2): filled", "0.52 (×2): filled"]}, "charge_correction_eV": 1.11, "nearest_atoms": ["Cl 0.00 0.00 4.11", "S 1.55 0.89 1.60", "S -1.55 0.89 1.60", "S 0.00 -1.79 1.60", "S 0.00 3.57 1.59", "S 3.09 -1.79 1.59", "S -3.09 -1.79 1.59", "W 0.00 1.78 0.02", "W 1.54 -0.89 0.02", "W -1.54 -0.89 0.02"], "next_states_found": [{"higher_by_eV": {"HSE06": 0.11}, "net_spin_μB": 0, "structure": "One Cl lies 2.64 Å beyond the sheet's outer plane of atoms, in line with a site of W along the normal, with 3 S at 3.17 (×2) and 3.18 Å and 1 W at 4.22 Å. No covalent bond's length joins the Cl to the sheet."}]}], "run_times": ["r²SCAN+rVV10 single point in our DFT code (48 atoms): 15 s on 4 vCPUs (AMD EPYC).", "r²SCAN+rVV10 rough relaxations of the search, up to eight in turn, in our DFT code, 17 runs (49 atoms): 61 to 5,301 s each on 4 vCPUs (AMD EPYC 9755).", "relaxations with a learned potential, and not DFT (49 atoms): 6 s on one shared H100.", "relaxations with the learned potential PET-MAD, and not DFT (49 atoms): 108 s on 16 vCPUs (AMD EPYC).", "r²SCAN+rVV10 single point in our DFT code, 5 runs (108 to 109 atoms): 39 to 113 s each on 16 vCPUs (AMD EPYC 9755, Intel Xeon, Intel Xeon 6975P-C).", "r²SCAN+rVV10 relaxation in our DFT code, 8 runs (109 atoms): 57 to 1,768 s each on 16 vCPUs (AMD EPYC 9755, Intel Xeon 6975P-C).", "HSE06 single point in our DFT code (108 atoms): 9 s on one H200.", "HSE06 relaxation in our DFT code, 8 runs (109 atoms): 10 to 30 s each on one H100.", "HSE06 search for a lower electronic state in our DFT code, 3 runs (109 atoms): 24 to 36 s each on one H100.", "r²SCAN+rVV10 search for a lower electronic state in our DFT code, 3 runs (109 atoms): 215 to 287 s each on 16 vCPUs (AMD EPYC 9755, Intel Xeon 6975P-C, Intel Xeon Platinum 8375C).", "screened hybrid single point in our DFT code (108 atoms): 482 s on 16 vCPUs (AMD EPYC).", "screened hybrid single point with a search for a lower electronic state in our DFT code, 3 runs (109 atoms): 31 to 67 s each on one H100.", "rev-vdW-DF2 single point in our DFT code (108 atoms): 51 s on 16 vCPUs (AMD EPYC 9755).", "rev-vdW-DF2 relaxation with a search for a lower electronic state in our DFT code, 3 runs (109 atoms): 66 to 129 s each on 16 vCPUs (Intel Xeon 6975P-C, Intel Xeon Platinum 8375C).", "r²SCAN+rVV10 spin–orbit single point in our DFT code (108 atoms): 10 s on one H100.", "r²SCAN+rVV10 spin–orbit single point with a search for a lower electronic state in our DFT code, 3 runs (109 atoms): 15 to 28 s each on one H100."]}